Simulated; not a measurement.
{"material": "amorphous As₂₈Ge₂₈Te₂₃Se₂₁", "nominal_atomic_percent": {"As": 28.0, "Ge": 28.0, "Se": 21.0, "Te": 23.0}, "how_its_cells_were_made": "A learned potential (a NEP) cooled 6 melts of about 100 atoms (starting temperature 1200 K) at 0.7 K/ps, under 0.3 GPa, and another, PET-MAD, annealed them. VASP, in r²SCAN+rVV10 without spin, then relaxed each glass's atoms and volume at 0 K. The melts were cooled under a load, which was chosen to bring six trial glasses near their measured densities. So fast a quench leaves more disorder than a real glass has, and the composition may really crystallise or unmix.", "cell": "Number 3 of 6. One cell's values scatter about the glass's.", "atoms_in_the_cell": {"As": 28, "Ge": 28, "Se": 21, "Te": 23}, "structure": {"method": "A learned potential's quench, last relaxed in r²SCAN+rVV10 by our DFT code.", "cubic_cell_side_angstrom": 14.219, "positions_angstrom": {"As": [[2.31, 5.11, 11.92], [7.62, 2.7, 13.57], [3.49, 11.22, 6.5], [12.14, 11.48, 5.71], [3.67, 14.04, 4.18], [14.0, 7.52, 11.69], [5.35, 7.53, 10.47], [13.35, 1.17, 5.67], [2.46, 0.17, 7.25], [5.57, 6.29, 7.18], [4.56, 4.24, 8.19], [12.28, 3.36, 5.67], [6.56, 9.76, 6.63], [2.66, 8.76, 3.01], [12.45, 13.1, 11.34], [1.87, 12.81, 5.39], [3.9, 13.39, 1.78], [1.05, 2.2, 6.89], [7.11, 11.77, 7.92], [5.45, 11.24, 4.97], [7.4, 6.12, 10.72], [13.11, 11.91, 13.44], [9.82, 8.21, 7.08], [3.26, 6.84, 6.54], [5.32, 2.76, 2.32], [1.06, 2.01, 13.7], [0.89, 3.05, 11.43], [1.0, 12.99, 8.7]], "Ge": [[12.78, 1.57, 13.91], [4.1, 0.4, 12.08], [9.95, 2.85, 5.01], [11.19, 10.2, 7.62], [9.74, 0.29, 0.75], [4.38, 3.79, 12.01], [12.15, 9.07, 11.16], [1.71, 3.21, 4.65], [11.05, 6.63, 5.62], [13.44, 9.69, 4.56], [2.82, 12.03, 10.09], [4.67, 10.86, 13.56], [13.31, 5.62, 6.36], [9.97, 9.52, 2.26], [6.38, 5.11, 5.1], [11.05, 5.92, 9.72], [0.37, 0.11, 10.8], [7.45, 5.16, 13.01], [11.28, 5.48, 13.54], [4.79, 7.62, 12.87], [2.91, 5.52, 4.44], [2.73, 9.06, 5.5], [6.03, 4.18, 10.19], [9.35, 2.86, 8.68], [7.93, 9.97, 12.14], [8.58, 9.42, 5.35], [5.04, 2.15, 13.76], [1.22, 9.57, 12.23]], "Se": [[4.69, 11.15, 1.78], [2.41, 1.57, 3.04], [6.29, 9.7, 10.31], [7.94, 8.44, 3.31], [13.19, 6.05, 8.75], [8.52, 1.91, 6.71], [11.66, 2.26, 9.05], [9.43, 5.17, 8.12], [7.64, 3.35, 1.71], [11.18, 4.31, 11.47], [1.24, 3.95, 0.76], [0.49, 8.89, 6.38], [5.91, 2.83, 4.8], [2.8, 8.48, 13.84], [1.31, 6.75, 3.16], [13.0, 10.13, 9.15], [7.58, 2.28, 10.24], [10.14, 7.93, 10.57], [5.23, 5.52, 13.93], [11.28, 0.77, 12.21], [6.39, 9.01, 14.0]], "Te": [[9.9, 11.53, 4.37], [2.05, 12.89, 12.53], [9.52, 11.7, 8.94], [9.13, 6.68, 0.13], [10.93, 10.45, 13.1], [13.66, 3.66, 3.29], [11.93, 7.85, 3.42], [0.72, 10.48, 2.59], [6.84, 13.31, 5.78], [11.25, 3.37, 0.89], [12.03, 0.13, 7.71], [7.09, 12.52, 12.81], [9.09, 5.27, 4.22], [8.6, 12.03, 0.96], [2.5, 5.55, 9.31], [12.39, 13.57, 1.21], [6.26, 0.29, 2.12], [5.09, 6.21, 3.15], [5.26, 13.19, 10.18], [13.27, 7.05, 14.11], [10.31, 0.8, 3.51], [2.52, 9.44, 9.92], [2.97, 1.94, 10.23]]}}, "density": {"method": "The volume that VASP's r²SCAN+rVV10 gave after the learned potential's quench.", "known_error": "It was about 4% under the measured density in 32 chalcogenide glasses and films.", "g_per_cm3": 5.04}, "thermal_conductivity": {"method": "Calculated by the harmonic theory of Allen and Feldman, in r²SCAN+rVV10 without spin, by our plane-wave PAW DFT code. That relaxed the cell's atoms again at its volume, to 0.003 eV/Å, and found its force constants by perturbation theory, at 300 eV and Γ. They were interpolated to 4×4×4 wavevectors, with the long-ranged forces of the Born charges. A mode's diffusivity sums its couplings to the others by the heat flux, and we gave that sum's delta function a Gaussian's standard deviation of 0.39 meV, which is four spacings of the lower half of the modes. The modes have Bose–Einstein statistics, and the structure is frozen at every temperature. Anharmonicity, the long free paths of sound waves, any electrons' heat and a film's interfaces are left out.", "known_error": "It usually reads low, and it failed its check on changes. For about 35 chalcogenide glasses and films at room temperature, it gave a median of about 0.75 of the measured value, and 0.6 to 1.15 for eight in ten. Most bulk selenides read about 0.7, as did Ge₂Sb₂Te₅, the best-measured film, while one laboratory's films and two Te-rich glasses mostly read high. It followed the changes among bulk Ge–Ga–Se glasses, but among like tellurides it did worse than assuming none. Other temperatures are unchecked, and many such glasses soften or crystallise below 600 K.", "at_300_k_w_per_m_k": 0.164, "along_x_y_and_z_at_300_k_w_per_m_k": [0.163, 0.174, 0.156], "by_temperature_w_per_m_k": {"100 K": 0.15, "150 K": 0.158, "200 K": 0.162, "250 K": 0.163, "300 K": 0.164, "400 K": 0.165, "500 K": 0.166, "600 K": 0.166}}, "dielectric_response": {"method": "Perturbation theory in r²SCAN+rVV10 by our DFT code, on one shifted k-point, with the ions' part from the harmonic modes at Γ. One soft mode can dominate that part in a cell.", "known_error": "These weren't checked against measurements, and defect levels in a quenched cell's gap can inflate them. In 99 chalcogenide cells the electronic constant was a median 6% above that of a method in VASP, and the static one 9%. In this cell, the program warned that the k-points may be too few for this response.", "electronic_dielectric_constant": 14.3, "static_dielectric_constant": 23.1, "mean_born_charges_e": {"As": 0.19, "Ge": 1.98, "Se": -1.86, "Te": -0.94}}, "run_times": ["r²SCAN+rVV10 relaxation, perturbation theory with a field and Allen–Feldman sums in our DFT code (100 atoms): 1,248 s on 16 vCPUs (AMD EPYC)."]}